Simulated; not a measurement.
{"formula": "K4AcNp3O12", "space_group": "Im-3m", "property": "band gap", "method": {"name": "HSE06, without phonons or spin–orbit coupling", "program": "dft", "known_error": "We have no test on such magnets, and in our tests on four magnetic dioxides of actinides HSE06 missed the measured gap by 0.3 eV on average."}, "notes": ["HSE06 with spin–orbit coupling isn't set up here for magnets.", "Spin–orbit coupling, which is left out, splits a partly filled f shell, and may change this gap markedly.", "The remaining notes are on the crystal's structure and ground state.", "A partly filled 5f shell has several states in r²SCAN, and a calculation can end in one that is up to 0.1 eV per atom above the lowest, with another gap and another ranking of the magnetic orders.", "The ground state's moments on neptunium are the spins alone, without the orbital moments that spin–orbit coupling brings. The real moments on neptunium, and their order, may be quite different, or they may vanish.", "r²SCAN puts the filled 5f levels of neptunium too high and the empty ones too low, so the real gap may be much wider than r²SCAN's, as it was by 1.5 to 2 eV in our tests of three dioxides.", "The ground state's band edges weren't searched for again with spin–orbit coupling, so its gap with that may be too wide. The ground state's two gaps alone don't show whether spin–orbit coupling has inverted the bands.", "r²SCAN can choose the wrong magnetic order, or give one to a crystal that really has none."], "caution": "Some of these results are doubtful; see the notes after them.", "structure": {"cell": {"a": 8.729}, "sites": [["K", "8c", 0.25, 0.25, 0.25], ["Ac", "2a", 0, 0, 0], ["Np", "6b", 0, 0.5, 0.5], ["O", "12d", 0.25, 0, 0.5], ["O", "12e", 0.276, 0, 0]], "relaxed_in": "r²SCAN", "starting_structure": "a calculated one from the Alexandria database"}, "values": {"band_gap_eV": 2.77, "gap_type": null, "least_direct_gap_eV": null, "band_gap_with_spin_orbit_eV": null}, "ground_state": {"method": "r²SCAN", "program": "dft", "energy_above_hull_meV_per_atom": 44, "band_gap_eV": 0.49, "band_gap_with_spin_orbit_eV": 0.06, "magnetic_order": "antiferromagnetic"}, "notes_on_the_results": {"notes": ["Whether the gap is direct is left open, since the calculated cell, of 40 atoms, is nearly 8 copies of a smaller one, whose bands it folds together.", "HSE06's state is the lower of two that were found with the d or f orbitals filled differently, by 3 meV per atom.", "The remaining notes are on the crystal's structure and ground state.", "In its magnetic order, a distortion shifts atoms by up to 0.08 Å, which is averaged out in the structure that is given."]}, "run_times": {"this_property": ["HSE06 single point, 2 runs (40 atoms, 8 k-points, spin-polarised): 6.8 to 11 min each on 32 vCPUs (Intel Xeon).", "PBEsol+U single point, 2 runs (40 atoms, 4 k-points, spin-polarised): 59 to 97 s each on 4 vCPUs (Intel Xeon).", "PBEsol+U single point (40 atoms, 4 k-points, spin-polarised): 73 s on 16 vCPUs (Intel Xeon).", "PBEsol+U search for the lowest filling of the orbitals (40 atoms, 4 k-points, spin-polarised, light settings): 14 min on 4 vCPUs (Intel Xeon).", "Together these used 11 vCPU-hours."]}}